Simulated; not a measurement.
{"material": "amorphous B₄₇N₂₉Si₂₄ at 2.443 g/cm³", "family": "covalent amorphous films", "design": {"base": "B", "second": "Si", "second_percent": 24, "third": "N", "third_percent": 29, "fourth": null, "fourth_percent": 0, "packing": 87}, "nominal_atomic_percent": {"B": 47.0, "N": 29.0, "Si": 24.0}, "method": "Learned potentials (NEPs) cooled 6 melts of about 100 atoms (starting temperature 3300 to 3900 K) at 7.3 to 140 K/ps, at the design's density. Of several coolings of each, the amorphous one of lowest energy was annealed by the learned potential PET-MAD. The amorphous ones were 5 from NEP89. r²SCAN+rVV10 then relaxed each glass's atoms at 0 K. Springs hindered gas molecules from forming while it was hot, and where there is Si they also hinder any O from bonding to C or H. The density is an input. So fast a quench leaves far more dangling bonds than a real film has, and the composition may really crystallise or unmix. VASP then calculated the cells in r²SCAN+rVV10 at one k-point, without spin. A cell counts as relaxed if no force is over 0.15 eV/Å. A learned potential proposes how the ions follow a strain or a field, and directions in which it slides are pinned. That can leave one cell's modulus a fifth too high. The moduli are Voigt's averages, an upper bound. Neighbours are counted within 0.4 Å of the sum of their covalent radii but not across four-membered rings, and their means are over the atoms other than hydrogen. The mean bond length averages each kind of bond's median, and leaves out bonds to hydrogen. The formation energy is from the elements' crystals and molecules, whose runs had their own cutoff and k-meshes, with no correction. The electrons' responses are plain r²SCAN's. The spectrum is of independent electrons on a finer mesh, with the empty bands raised by HSE06's shift. The index is at 633 nm, from ε∞ in a finite field, with that spectrum's dispersion. A defect's absorption can pull a cell's index below √ε∞.", "check_against_measurements": {"summary": "Against measurements on deposited films, at their measured densities, this method's mean error, and its root-mean-square error in a change, were: Young's modulus 15% high and 31% (9 cases, and 4 with no value); index 31% high and 76% (10 cases, and 7 with no value); dielectric constant κ 4% low and 23% (13 cases, and 1 with no value). Over amorphous materials of all sorts, they were 1% high and 2% for 50 bond lengths, and 1% high and 13% for 53 coordination numbers. The index did no better than predicting no change. No formation energy or thermal conductivity was compared.", "properties": {"Young's modulus": {"bar": "missed, with an error in a change of 31%, against a bar of 22% and 143% for predicting no change", "least_change_taken_as_resolved": "37%"}, "dielectric constant κ": {"bar": "missed, with an error in a change of 23%, against a bar of 15% and 40% for predicting no change", "least_change_taken_as_resolved": "27%"}, "mean bond length": {"bar": "missed, with an error in a change of 2.7% among films, against a bar of 2% and 22% for predicting no change", "least_change_taken_as_resolved": "4%"}, "mean coordination number": {"bar": "missed, with an error in a change of 13% (15% among films), against a bar of 10% and 69% for predicting no change", "least_change_taken_as_resolved": "17%"}}, "failed": {"refractive index": "an error in a change of 76%, against a bar of 3.5% and 18% for predicting no change"}}, "caution": "Some of these results are doubtful; see the notes after them.", "density_g_per_cm3": {"mean": 2.443, "standard_error": 0.0, "cells": 5}, "youngs_modulus_gpa": {"mean": 186.55, "standard_error": 6.474, "cells": 5}, "mean_coordination": {"mean": 3.864, "standard_error": 0.034, "cells": 5}, "mean_bond_length_angstrom": {"mean": 1.779, "standard_error": 0.003, "cells": 5}, "formation_energy_ev_per_atom": {"mean": -0.345, "standard_error": 0.014, "cells": 5}, "pressure_gpa": {"mean": 0.373, "standard_error": 1.102, "cells": 5}, "reuss_lower_bound_on_youngs_modulus_gpa": 174.058, "neighbours": {"B": {"B": {"number": 1.889, "median_distance_angstrom": 1.764}, "N": {"number": 1.396, "median_distance_angstrom": 1.457}, "Si": {"number": 0.847, "median_distance_angstrom": 2.055}}, "N": {"B": {"number": 2.262, "median_distance_angstrom": 1.457}, "Si": {"number": 0.841, "median_distance_angstrom": 1.75}}, "Si": {"B": {"number": 1.658, "median_distance_angstrom": 2.055}, "N": {"number": 1.017, "median_distance_angstrom": 1.75}, "Si": {"number": 1.583, "median_distance_angstrom": 2.391}}}, "notes_on_the_results": {"remarks": ["1 of the 6 melts ended with crystallites or stacked layers, and is left out.", "Cell 1 gave no response to a field. Its ε∞ was very uneven or far too large, as a level in the gap can make it, and is left out.", "Cell 2 gave no response to a field. Its ε∞ was very uneven or far too large, as a level in the gap can make it, and is left out.", "Cell 4 gave no response to a field. The electrons didn't reach self-consistency.", "HSE06's highest filled and lowest empty levels at Γ, which may be a defect's, lie 1.12, 0.85, 1.03, 0.26 eV apart in the cells. It puts the six levels on each side of the gap 0.49 eV further apart, on average, than r²SCAN does."]}, "run_times": ["melt and quenches on learned NEPs in LAMMPS, and an anneal on PET-MAD-S 1.6, 6 runs (100 atoms): 2,922 to 7,096 s each on 4 vCPUs (AMD EPYC, Intel Xeon).", "r²SCAN+rVV10 relaxation in VASP, 5 runs (100 atoms): 407 to 1,134 s each on 16 vCPUs (AMD EPYC, Intel Xeon).", "r²SCAN response to a field in VASP, 3 runs (100 atoms): 731 to 1,610 s each on 16 vCPUs (AMD EPYC, Intel Xeon).", "r²SCAN+rVV10 force constants in VASP, with no result: 241 s on 16 vCPUs (Intel Xeon).", "r²SCAN+rVV10 elastic constants in VASP, 5 runs (100 atoms): 603 to 1,476 s each on 16 vCPUs (AMD EPYC).", "HSE06 levels in VASP, 4 runs (100 atoms): 79 to 147 s each on 16 vCPUs (AMD EPYC, Intel Xeon).", "r²SCAN optical spectrum in VASP, 4 runs (100 atoms): 237 to 489 s each on 16 vCPUs (AMD EPYC, Intel Xeon).", "r²SCAN+rVV10 force constants in VASP, 2 runs (100 atoms): 388 to 409 s each on 16 vCPUs (Intel Xeon).", "r²SCAN response to a field in VASP, with no result: 3,175 s on 16 vCPUs (AMD EPYC)."]}